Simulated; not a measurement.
{"formula": "LaMgON", "space_group": "Pmc2_1", "property": "spin–orbit splittings at the band edges", "method": {"name": "r²SCAN with spin–orbit coupling", "program": "dft", "known_error": "In our tests on 11 semiconductors with no atom heavier than tellurium, r²SCAN's split-off energies were typically 5% under the measured ones (in Carrier and Wei, arXiv:cond-mat/0403409), while its gaps are usually too narrow, and its spin splittings have had only one test against measurement (Sakano et al., arXiv:1205.3005)."}, "notes": ["The bands, and so the gap, were made self-consistent with spin–orbit coupling, with no atom moved.", "Coordinates of k are in the reciprocal axes of the conventional cell.", "The remaining notes are on the crystal's structure and ground state.", "The gap in r²SCAN is typically 20 to 30% too narrow, by our tests."], "values": {"r²SCAN_gap_without_the_coupling_eV": 1.35, "r²SCAN_gap_with_the_coupling_eV": 1.33, "valence_top_at": "zone-boundary point k = (0.5, 0, 0)", "conduction_bottom_at": "Γ", "valence_spin_splitting_meV": 0, "valence_spin_splitting_coefficient_α_eV_Å": 0.06, "conduction_spin_splitting_meV": 0, "conduction_spin_splitting_coefficient_α_eV_Å": "under 0.05"}, "structure": {"cell": {"a": 3.982, "b": 6.023, "c": 5.467}, "sites": [["La", "2a", 0, 0.2115, 0], ["Mg", "2b", 0.5, 0.3159, 0.4831], ["O", "2b", 0.5, 0.379, 0.1256], ["N", "2a", 0, 0.1822, 0.5398]], "relaxed_in": "r²SCAN", "starting_structure": "a calculated one from the Open Quantum Materials Database"}, "ground_state": {"method": "r²SCAN", "program": "dft", "energy_above_hull_meV_per_atom": 147, "magnetic_order": "none"}, "notes_on_the_results": {"notes": ["Without the coupling, the valence edge at the zone-boundary point k = (0.5, 0, 0) has three levels within 266 meV. With it, the second pair of levels there lies 56 meV lower than the first, and the third 314 meV lower. The closest fit to one threefold level has a split-off energy of 123 meV. That doesn't count as a value, since the fit misses one of the levels by 14 meV.", "Without the coupling, the conduction edge isn't a threefold level that lies clear of the other bands, so it gets no split-off energy.", "Spins at the valence edge: the band's two branches lie within 1 meV of each other. Near the zone-boundary point k = (0.5, 0, 0) they part by 2αk, with a linear coefficient α of 0.06 eV Å along [0 1 0], under 0.05 along [1 0 0], and next to nothing at right angles to both. The spins mix Rashba's pattern with Dresselhaus's. Their component along any one axis makes up at most 89% of their squared length, with each direction of k weighted by its splitting squared. But the spin–orbit field that splits the branches keeps less to one axis than the spins do, since they follow it more fully along some axes than along others. The field's share, which is the largest α² over the sum of α² along α's three principal axes, is 85%, and counts as the overall share. Rashba's pattern makes up 81% of the spins' squared length, with the same weights.", "Spins at the conduction edge: the band's two branches lie within 1 meV of each other. Near Γ they have no splitting that is linear in k, or one with a coefficient under 0.05 eV Å. The fit gives about 0.031, which is too small to be resolved here."]}, "run_times": {"this_property": ["r²SCAN+SOC single point with band energies (8 atoms, 72 k-points, with a search for the band edges over many further k-points): 21 s on 16 vCPUs (AMD EPYC)."]}}